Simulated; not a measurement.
{"formula": "Ta6W5Ga", "space_group": "Immm", "property": "electric field gradients and quadrupole couplings", "method": {"name": "r²SCAN", "program": "dft", "known_error": "In our tests on 74 crystals, 83 quadrupole couplings of various elements lay typically 10% from the measured ones, and within 25% four times in five, though small ones can be far off."}, "notes": ["The gradients are for atoms at rest. Vzz is the tensor's principal value of largest size. A coupling is the size of eQVzz/h, for the isotope's tabulated quadrupole moment Q (Stone, IAEA, INDC(NDS)-0833, 2021). A site's number counts its element's sites in the structure's order.", "Spin–orbit coupling is left out, which can move the gradients at and beside Ta and W. In our tests it moved some heavy elements' by next to nothing, and Bi's in Bi₂Se₃ by over half.", "We haven't compared a gradient at W1, W2 and W3 with measurement, so the known error doesn't cover it."], "caution": "Some of these results are doubtful; see the notes after them.", "values": {"sites": {"Ta1": {"Vzz_1e21_V_per_m2": 14.1, "asymmetry": 0.68, "isotope": "181Ta", "quadrupole_coupling_size_MHz": 1080, "highest_NQR_line_MHz": 220}, "Ta2": {"Vzz_1e21_V_per_m2": 11.6, "asymmetry": 0.42, "isotope": "181Ta", "quadrupole_coupling_size_MHz": 890, "highest_NQR_line_MHz": 187}, "W1": {"Vzz_1e21_V_per_m2": 21.9, "asymmetry": 0.27}, "W2": {"Vzz_1e21_V_per_m2": -1.01, "asymmetry": 0.87}, "W3": {"Vzz_1e21_V_per_m2": -7.87, "asymmetry": 0.55}, "Ga": {"Vzz_1e21_V_per_m2": 0.87, "asymmetry": 0.81, "Vzz_axis": "along b", "isotope": "69Ga", "quadrupole_coupling_size_MHz": 3.6, "highest_NQR_line_MHz": 1.99}}}, "structure": {"cell": {"a": 4.548, "b": 6.451, "c": 13.719}, "sites": [["Ta", "4g", 0, 0.2438, 0], ["Ta", "8l", 0, 0.2524, 0.3324], ["W", "2b", 0, 0.5, 0.5], ["W", "4i", 0, 0, 0.1679], ["W", "4j", 0.5, 0, 0.3385], ["Ga", "2c", 0.5, 0.5, 0]], "relaxed_in": "r²SCAN", "starting_structure": "a calculated one from the Alexandria database"}, "ground_state": {"method": "r²SCAN", "program": "dft", "energy_above_hull_meV_per_atom": 57, "magnetic_order": "none"}, "notes_on_the_results": {"notes": ["By Löwdin's projections, Ga's p orbital along the axis of Vzz holds 0.89 electrons, and the two across it 0.91 each on average. These counts move charge from anions to cations, so they compare only between sites with like neighbours, and to about 0.03 electron. In our tests an imbalance of under 0.2 electron followed the gradient poorly.", "At Ta1, Ta2, W1, W2 and W3, a coarser mesh of k-points may change the gradient by up to a quarter, or by 0.04 × 10²¹ V/m² where it is small.", "Where the asymmetry is near 1, Vzz's sign and axis say little."]}, "run_times": {"this_property": ["r²SCAN single point with electric field gradients, 2 runs (12 atoms): 9 s (480 k-points) and 18 s (960 k-points) on 16 vCPUs (AMD EPYC).", "r²SCAN single point (12 atoms, 480 k-points): 14 s on 16 vCPUs (AMD EPYC).", "Together these used 11 vCPU-minutes."]}}